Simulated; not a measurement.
{"series": "CH3CH(CH3)NC(CH2)NCH(CH3)CH3* → CH3CH(CH3)NCCH2* + CH3CH(CH3)N*, on the clean faces of conductors", "what_changes": "the face", "about": "These values are gathered from the members' own records, and the series may have further members that aren't given here. A pair of members is compared in the methods that have both. The methods disagree on it if two put it in opposite orders, each by more than any stated margin, and it's otherwise too close to tell if one is within that margin. Signs are counted likewise. A percentage is null where the mean size is within the margin. Agreement between methods doesn't show that they're right.", "quantities": [{"quantity": "the reaction's energy, in eV", "methods_and_checks": ["Plane-wave PAW DFT. rev-vdW-DF2 made the structures and vibrations, from starts that learned potentials proposed, and r²SCAN+rVV10, optB88-vdW and RPBE are single points on those structures. optB88-vdW is close kin to rev-vdW-DF2, so their agreement shows little, and RPBE has no dispersion, so it binds large fragments too weakly. A star marks what is adsorbed. Each fragment is alone in its cell on a clean face, where a film that grows is crowded and rough. Energies are electronic, with no zero-point energy unless they say so. Against 9 binding energies of H, O and small molecules on Ru, Rh and Ir, derived from measurements, the mean absolute error was 0.33 eV (29% of the mean size) in rev-vdW-DF2, 0.49 (43%) in r²SCAN+rVV10, 0.33 (29%) in optB88-vdW and 0.29 (25%) in RPBE. In rev-vdW-DF2, all of them were too strong. RPBE's error is mostly that of NH₃ and two alkanes, which it binds too weakly or not at all. In rev-vdW-DF2, 7 differences between them of over 0.2 eV (0.61 on average) were 25% off, and 100% had the right sign. So rev-vdW-DF2 missed our pass mark (0.2 eV and 25%, with differences under 50% off and 85% right in sign). Trends between faces are barely tested. No measured case had a halogen, a precursor or a large ligand, or was on Mo or a compound."], "members": [{"member": "CoSi₂(111)", "rev-vdW-DF2": -0.08, "r²SCAN+rVV10": -0.19, "optB88-vdW": -0.02, "RPBE": -0.47}, {"member": "NiSi₂(111)", "rev-vdW-DF2": 0.47, "r²SCAN+rVV10": 0.76, "optB88-vdW": 0.41, "RPBE": 0.39}], "agreement": {"margin": 0.05, "all methods but RPBE": {"on_each_member's_sign": {"agree": 1, "disagree": 0, "too_close_to_tell": 1}, "on_each_pair's_order": {"agree": 1, "disagree": 0}}, "all methods": {"on_each_member's_sign": {"agree": 1, "disagree": 0, "too_close_to_tell": 1}, "on_each_pair's_order": {"agree": 1, "disagree": 0}}, "r²SCAN+rVV10 against rev-vdW-DF2": {"on_each_member's_sign": {"agree": 2, "disagree": 0}, "on_each_pair's_order": {"agree": 1, "disagree": 0}, "mean_difference": 0.09, "mean_absolute_difference_as_percent_of_the_mean_size": 72.7, "mean_absolute_difference_in_changes_between_members_as_percent_of_their_mean_size": 72.7}, "optB88-vdW against rev-vdW-DF2": {"on_each_member's_sign": {"agree": 1, "disagree": 0, "too_close_to_tell": 1}, "on_each_pair's_order": {"agree": 1, "disagree": 0}, "mean_difference": 0.0, "mean_absolute_difference_as_percent_of_the_mean_size": 21.8, "mean_absolute_difference_in_changes_between_members_as_percent_of_their_mean_size": 21.8}, "RPBE against rev-vdW-DF2": {"on_each_member's_sign": {"agree": 2, "disagree": 0}, "on_each_pair's_order": {"agree": 1, "disagree": 0}, "mean_difference": -0.235, "mean_absolute_difference_as_percent_of_the_mean_size": 85.5, "mean_absolute_difference_in_changes_between_members_as_percent_of_their_mean_size": 56.4}}}, {"quantity": "the barrier, as the rise from the reactants to the highest of them, the top and the products, in eV", "methods_and_checks": ["Plane-wave PAW DFT. rev-vdW-DF2 made the structures and vibrations, from starts that learned potentials proposed, and r²SCAN+rVV10, optB88-vdW and RPBE are single points on those structures. optB88-vdW is close kin to rev-vdW-DF2, so their agreement shows little, and RPBE has no dispersion, so it binds large fragments too weakly. A star marks what is adsorbed. Each fragment is alone in its cell on a clean face, where a film that grows is crowded and rough. Energies are electronic, with no zero-point energy unless they say so. Against 15 barriers of small molecules on Ru, Rh, Ir and NiAl, derived from measurements (three are those of functionals that match molecular beams, one of them RPBE), the mean absolute error was 0.41 eV (46% of the mean size) in rev-vdW-DF2, 0.50 (55%) in r²SCAN+rVV10, 0.35 (39%) in optB88-vdW and 0.16 (18%) in RPBE. On average rev-vdW-DF2 put the 7 from the gas 0.56 eV (77%) too low, the 5 splittings on the surface 0.29 eV (31%) too low and the 3 recombinations 0.28 eV (22%) too high. In rev-vdW-DF2, 29 differences between them of over 0.2 eV (0.87 on average) were 58% off, and 86% had the right sign. So rev-vdW-DF2 missed our pass mark (0.2 eV and 25%, with differences under 50% off and 85% right in sign). RPBE met it. Trends between faces are barely tested. No measured case had a halogen, a precursor or a large ligand, or was on Mo or a silicide."], "members": [{"member": "CoSi₂(111)", "rev-vdW-DF2": 0.95, "r²SCAN+rVV10": 0.94, "optB88-vdW": 0.95, "RPBE": 0.72}, {"member": "NiSi₂(111)", "rev-vdW-DF2": 0.98, "r²SCAN+rVV10": 1.06, "optB88-vdW": 0.93, "RPBE": 0.77}], "agreement": {"margin": 0.05, "all methods but RPBE": {"on_each_member's_sign": {"agree": 2, "disagree": 0}, "on_each_pair's_order": {"agree": 0, "disagree": 0, "too_close_to_tell": 1}}, "all methods": {"on_each_member's_sign": {"agree": 2, "disagree": 0}, "on_each_pair's_order": {"agree": 0, "disagree": 0, "too_close_to_tell": 1}}, "r²SCAN+rVV10 against rev-vdW-DF2": {"on_each_member's_sign": {"agree": 2, "disagree": 0}, "on_each_pair's_order": {"agree": 0, "disagree": 0, "too_close_to_tell": 1}, "mean_difference": 0.035, "mean_absolute_difference_as_percent_of_the_mean_size": 4.7, "mean_absolute_difference_in_changes_between_members_as_percent_of_their_mean_size": null}, "optB88-vdW against rev-vdW-DF2": {"on_each_member's_sign": {"agree": 2, "disagree": 0}, "on_each_pair's_order": {"agree": 0, "disagree": 0, "too_close_to_tell": 1}, "mean_difference": -0.025, "mean_absolute_difference_as_percent_of_the_mean_size": 2.6, "mean_absolute_difference_in_changes_between_members_as_percent_of_their_mean_size": null}, "RPBE against rev-vdW-DF2": {"on_each_member's_sign": {"agree": 2, "disagree": 0}, "on_each_pair's_order": {"agree": 0, "disagree": 0, "too_close_to_tell": 1}, "mean_difference": -0.22, "mean_absolute_difference_as_percent_of_the_mean_size": 22.8, "mean_absolute_difference_in_changes_between_members_as_percent_of_their_mean_size": null}}}]}